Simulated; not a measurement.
{"material": "Re(0001) on BeAl₂O₄(100) (olivine structure)", "family": "metal films on oxides and halides", "design": {"metal": "Re(0001)", "substrate": "BeAl2O4(100)"}, "interface": "Re(0001) on BeAl₂O₄(100) (olivine structure)", "metal_structure": "hcp", "model": "A clean film on a clean face, at 0 K. It is strained to a common cell with at least six of its atoms to a layer, and never to a smaller one or a multiple of that, even where the two lattices match, so it usually meets the face at many different sites. The work of adhesion is the work to part them, or twice the metal's surface energy if that is less. The contact angle follows from it by the Young–Dupré equation.", "method": "r²SCAN+rVV10 with PAW at 450 eV, in the DFT code. The learned potential PET-MAD searched for the face's reconstruction and the film's placing, and DFT relaxed the lowest that it found, with the ceramic's lower half held and the film's outer layers rigid. There is no dipole correction. Each material's crystal and surface energy, and an insulator's band edges, were calculated once beforehand, and aren't among this design's timed runs.", "check_against_measurements": {"summary": "The work of adhesion was compared with published wetting, mostly read at second hand (Harding 1970, Ogino 1973, Li 1992, Gladkikh 2015, and others). Nearly all is of liquid drops, whose works were divided by 0.78, the median ratio of the liquids' measured tensions to the calculated surface energies. On 46 pairs, changes were 0.73 J/m² off, against 0.84 for predicting none, but changes of substrate alone were no better than predicting none, and Fe, Co and Ni on silica came out about 1 J/m² too low. So the least change is supported only for a change of metal. A single contact angle, fitted to all pairs, does better, at 0.60. Pairs that reacted in the laboratory were left out, though some are allowed here, such as Ti on MgO. The angle was not scored, and the height and the barrier are unchecked. Three pairs that were found later, on Y₂O₃ and BaTiO₃, were missed by 0.4 to 0.6 J/m², and leave those figures nearly as they are. Only 16 of the listed crystals were compared, so the rest are unchecked, as are films of Sb, Bi and compounds.", "properties": {"work of adhesion": {"bar": "missed, with an error in a change of 0.73 J/m² where at most 0.45 was allowed, and 73% of signs right where 80% were needed", "least_change_taken_as_resolved": "0.8 J/m²"}}, "failed": {"a work of adhesion's change between two substrates": "an error in a change of 0.68 J/m², against a bar of 0.45 and 0.60 for predicting no change"}}, "work_of_adhesion_J_per_m2": 1.67, "work_to_part_J_per_m2": 1.67, "work_to_part_before_sides_relax_J_per_m2": 2.75, "work_to_part_by_PET_MAD_J_per_m2": 1.36, "given_back_as_sides_relax_J_per_m2": {"film": 0.53, "ceramic": 0.55}, "contact_angle_degrees": 119, "metal_surface_energy_J_per_m2": 3.21, "ceramic_surface_energy_mean_of_both_faces_J_per_m2": 2.44, "first_layer_above_highest_ceramic_atom_angstrom": 2.08, "first_layer_to_nearest_ceramic_atom": {"Re–Al": {"least_angstrom": 2.46, "mean_angstrom": 2.89, "film_atoms": 11, "film_atoms_near_the_least": 6, "near_means_within_angstrom": 0.35}, "Re–O": {"least_angstrom": 2.18, "mean_angstrom": 2.79, "film_atoms": 11, "film_atoms_near_the_least": 5, "near_means_within_angstrom": 0.35}, "Re–Be": {"least_angstrom": 2.74, "mean_angstrom": 3.63, "film_atoms": 11, "film_atoms_near_the_least": 1, "near_means_within_angstrom": 0.35}}, "in_the_top_angstrom_of_a_cell_of_the_bare_face": "4 O, 1 Al and 1 Be", "area_angstrom2": 72.4, "film_principal_strains": [0.058, -0.0521], "angle_as_laid_between_film_shortest_in_plane_bond_and_face_shortest_repeat_degrees": 10.0, "k_mesh": [4, 3, 1], "electron_barrier_with_HSE06_edges_eV": 4.74, "ceramic_HSE06_gap_on_its_mesh_eV": 8.39, "barrier_range_over_the_middle_atoms_eV": 0.55, "barrier_definition": "The bulk's HSE06 conduction edge, lined up on the electrostatic potential at the slab's middle atoms, less the slab's r²SCAN+rVV10 Fermi level. The range is the span of those atoms' line-ups. That span is between single sites of a thin, relaxed slab, and isn't the mean's error. In 173 test designs the innermost atoms alone moved the mean by at most about 0.25 eV.", "bulk_HSE06_and_r2SCAN_edges_seconds_on_16_CPUs": 66, "crystals": ["BeAl₂O₄ is indexed in Pnma, with a = 9.386 Å, b = 5.464 Å, c = 4.415 Å, as DFT relaxed it. It started from the Crystallography Open Database's entry 9005861, which PET-MAD relaxed first."], "structure_relaxed_by_PET_MAD": {"cell_angstrom": [[-5.464, 4.415, 0.0], [-5.464, -8.831, 0.0], [0.0, 0.0, 27.938]], "elements": ["Al", "Al", "Al", "O", "O", "O", "O", "O", "O", "Be", "Be", "Be", "O", "O", "O", "O", "O", "O", "Al", "Al", "Al", "Al", "Al", "Al", "O", "O", "O", "O", "O", "O", "Be", "Be", "Be", "O", "O", "O", "O", "O", "O", "Al", "Al", "Al", "Al", "Al", "Al", "O", "O", "O", "O", "O", "O", "Be", "Be", "Be", "O", "O", "O", "O", "O", "O", "Al", "Al", "Al", "Al", "Al", "Al", "O", "O", "O", "O", "O", "O", "Be", "Be", "Be", "O", "O", "O", "O", "O", "O", "Al", "Al", "Al", "Re", "Re", "Re", "Re", "Re", "Re", "Re", "Re", "Re", "Re", "Re", "Re", "Re", "Re", "Re", "Re", "Re", "Re", "Re", "Re", "Re", "Re", "Re", "Re", "Re", "Re", "Re", "Re", "Re", "Re", "Re", "Re", "Re", "Re", "Re", "Re", "Re", "Re", "Re", "Re", "Re", "Re", "Re", "Re"], "positions_angstrom": [[-4.1, -4.686, 5.519], [-9.564, -4.686, 5.519], [-4.1, -0.27, 5.519], [-5.548, -1.085, 5.5], [-5.548, -5.501, 5.5], [-5.548, 3.33, 5.5], [-8.115, -1.085, 5.5], [-8.115, -5.5, 5.5], [-2.651, -1.085, 5.5], [-6.831, -0.331, 6.069], [-6.831, -4.747, 6.069], [-1.367, -0.331, 6.069], [-6.831, -3.246, 6.333], [-6.831, -7.661, 6.333], [-6.831, 1.17, 6.333], [-9.563, -3.266, 6.449], [-4.099, 1.15, 6.449], [-4.099, -3.266, 6.449], [-5.534, -2.237, 7.04], [-5.534, -6.652, 7.04], [-5.534, 2.179, 7.04], [-8.128, -2.237, 7.04], [-8.128, -6.652, 7.04], [-2.664, -2.237, 7.04], [-6.831, -1.093, 7.7], [-6.831, -5.509, 7.7], [-1.367, -1.093, 7.7], [-4.099, -5.653, 7.851], [-4.099, 3.178, 7.851], [-4.099, -1.238, 7.851], [-9.563, -4.114, 8.078], [-4.099, 0.302, 8.078], [-4.099, -4.114, 8.078], [-5.369, -7.742, 8.639], [-5.369, 1.089, 8.639], [-5.369, -3.327, 8.639], [-8.293, -3.327, 8.64], [-2.829, 1.089, 8.64], [-2.829, -3.327, 8.64], [-6.83, -4.392, 9.202], [-1.366, 0.024, 9.202], [-6.83, 0.024, 9.202], [-4.095, -6.599, 9.642], [-4.104, 2.243, 9.647], [-4.089, -2.166, 9.626], [-5.547, -1.122, 10.22], [-5.544, -5.535, 10.2], [-5.564, 3.297, 10.212], [-8.106, -1.125, 10.216], [-8.11, -5.533, 10.206], [-2.644, -1.118, 10.214], [-6.826, -1.911, 10.832], [-6.831, -6.315, 10.824], [-1.37, -1.909, 10.839], [-6.823, -3.459, 10.951], [-1.37, 0.962, 10.963], [-6.831, 0.945, 10.979], [-9.58, -3.258, 11.188], [-4.1, 1.156, 11.183], [-4.066, -3.272, 11.161], [-5.401, -4.434, 11.748], [-10.906, -4.42, 11.805], [-5.422, -0.018, 11.799], [-8.259, -4.432, 11.78], [-2.763, 0.017, 11.791], [-2.759, -4.457, 11.801], [-6.834, -1.127, 12.383], [-6.815, -5.463, 12.334], [-1.378, -1.096, 12.38], [-4.095, -5.41, 12.565], [-9.598, -5.401, 12.526], [-4.071, -0.957, 12.542], [-9.582, -2.527, 12.742], [-4.109, 1.922, 12.72], [-4.052, -2.464, 12.611], [-5.45, -7.644, 13.384], [-5.395, 1.108, 13.384], [-5.348, -3.202, 13.303], [-8.287, -3.327, 13.371], [-2.792, 1.302, 13.389], [-2.795, -3.234, 13.404], [-6.879, -2.312, 13.689], [-6.805, -6.561, 13.664], [-6.789, 2.168, 13.705], [-11.714, -0.538, 15.842], [-9.15, -1.325, 15.861], [-12.005, 2.504, 16.098], [-13.785, -2.527, 15.741], [-11.126, -3.295, 15.744], [-14.092, 0.401, 15.682], [-15.858, -4.302, 15.58], [-13.29, -5.11, 15.75], [-16.216, -1.569, 15.867], [-15.403, -7.643, 15.22], [-12.93, -7.982, 15.975], [-13.286, -0.958, 17.954], [-10.776, -1.784, 17.933], [-13.743, 1.819, 17.983], [-15.268, -2.963, 17.884], [-12.766, -3.71, 17.886], [-10.251, -4.496, 17.93], [-17.208, -4.76, 18.063], [-14.845, -5.812, 17.658], [-12.29, -6.424, 17.976], [-11.242, 0.995, 18.03], [-14.311, -8.599, 17.993], [-11.764, -0.496, 20.213], [-9.28, -1.299, 20.213], [-12.26, 2.314, 20.213], [-13.751, -2.503, 20.213], [-11.267, -3.306, 20.213], [-14.247, 0.306, 20.213], [-15.738, -4.51, 20.213], [-13.254, -5.313, 20.213], [-16.234, -1.7, 20.213], [-15.241, -7.32, 20.213], [-12.757, -8.123, 20.213], [-13.254, -0.898, 22.438], [-10.77, -1.7, 22.438], [-13.751, 1.912, 22.438], [-15.241, -2.905, 22.438], [-12.757, -3.708, 22.438], [-10.274, -4.51, 22.438], [-17.228, -4.912, 22.438], [-14.744, -5.715, 22.438], [-12.26, -6.517, 22.438], [-11.267, 1.109, 22.438], [-14.247, -8.524, 22.438]]}, "structure_relaxed_by_DFT": {"cell_angstrom": [[-5.464, 4.415, 0.0], [-5.464, -8.831, 0.0], [0.0, 0.0, 27.938]], "elements": ["Al", "Al", "Al", "O", "O", "O", "O", "O", "O", "Be", "Be", "Be", "O", "O", "O", "O", "O", "O", "Al", "Al", "Al", "Al", "Al", "Al", "O", "O", "O", "O", "O", "O", "Be", "Be", "Be", "O", "O", "O", "O", "O", "O", "Al", "Al", "Al", "Al", "Al", "Al", "O", "O", "O", "O", "O", "O", "Be", "Be", "Be", "O", "O", "O", "O", "O", "O", "Al", "Al", "Al", "Al", "Al", "Al", "O", "O", "O", "O", "O", "O", "Be", "Be", "Be", "O", "O", "O", "O", "O", "O", "Al", "Al", "Al", "Re", "Re", "Re", "Re", "Re", "Re", "Re", "Re", "Re", "Re", "Re", "Re", "Re", "Re", "Re", "Re", "Re", "Re", "Re", "Re", "Re", "Re", "Re", "Re", "Re", "Re", "Re", "Re", "Re", "Re", "Re", "Re", "Re", "Re", "Re", "Re", "Re", "Re", "Re", "Re", "Re", "Re", "Re", "Re"], "positions_angstrom": [[-4.1, -4.686, 5.519], [-9.564, -4.686, 5.519], [-4.1, -0.27, 5.519], [-5.548, -1.085, 5.5], [-5.548, -5.501, 5.5], [-5.548, 3.33, 5.5], [-8.115, -1.085, 5.5], [-8.115, -5.5, 5.5], [-2.651, -1.085, 5.5], [-6.831, -0.331, 6.069], [-6.831, -4.747, 6.069], [-1.367, -0.331, 6.069], [-6.831, -3.246, 6.333], [-6.831, -7.661, 6.333], [-6.831, 1.17, 6.333], [-9.563, -3.266, 6.449], [-4.099, 1.15, 6.449], [-4.099, -3.266, 6.449], [-5.534, -2.237, 7.04], [-5.534, -6.652, 7.04], [-5.534, 2.179, 7.04], [-8.128, -2.237, 7.04], [-8.128, -6.652, 7.04], [-2.664, -2.237, 7.04], [-6.831, -1.093, 7.7], [-6.831, -5.509, 7.7], [-1.367, -1.093, 7.7], [-4.099, -5.653, 7.851], [-4.099, 3.178, 7.851], [-4.099, -1.238, 7.851], [-9.563, -4.114, 8.078], [-4.099, 0.302, 8.078], [-4.099, -4.114, 8.078], [-5.369, -7.742, 8.639], [-5.369, 1.089, 8.639], [-5.369, -3.327, 8.639], [-8.293, -3.327, 8.64], [-2.829, 1.089, 8.64], [-2.829, -3.327, 8.64], [-6.83, -4.392, 9.202], [-1.366, 0.024, 9.202], [-6.83, 0.024, 9.202], [-4.1, -6.6, 9.636], [-4.107, 2.244, 9.643], [-4.093, -2.164, 9.62], [-5.552, -1.118, 10.208], [-5.547, -5.536, 10.203], [-5.568, 3.297, 10.208], [-8.112, -1.124, 10.207], [-8.112, -5.534, 10.208], [-2.651, -1.113, 10.207], [-6.83, -1.91, 10.821], [-6.833, -6.317, 10.823], [-1.38, -1.902, 10.828], [-6.825, -3.459, 10.945], [-1.375, 0.963, 10.953], [-6.843, 0.954, 10.978], [-9.582, -3.266, 11.172], [-4.109, 1.156, 11.173], [-4.074, -3.276, 11.153], [-5.41, -4.439, 11.755], [-10.911, -4.42, 11.799], [-5.43, -0.011, 11.785], [-8.26, -4.434, 11.778], [-2.772, 0.025, 11.79], [-2.769, -4.462, 11.786], [-6.836, -1.115, 12.36], [-6.819, -5.468, 12.341], [-1.389, -1.091, 12.365], [-4.093, -5.418, 12.555], [-9.601, -5.404, 12.52], [-4.086, -0.964, 12.517], [-9.585, -2.535, 12.724], [-4.112, 1.922, 12.715], [-4.083, -2.47, 12.584], [-5.454, -7.651, 13.348], [-5.413, 1.122, 13.366], [-5.36, -3.22, 13.292], [-8.283, -3.318, 13.335], [-2.791, 1.285, 13.354], [-2.836, -3.221, 13.41], [-6.873, -2.319, 13.642], [-6.81, -6.589, 13.656], [-6.818, 2.158, 13.666], [-11.657, -0.493, 15.835], [-9.142, -1.401, 15.825], [-11.962, 2.466, 16.041], [-13.758, -2.592, 15.748], [-11.129, -3.359, 15.734], [-14.064, 0.384, 15.68], [-15.762, -4.377, 15.574], [-13.314, -5.279, 15.766], [-16.182, -1.61, 15.84], [-15.272, -7.591, 15.22], [-12.809, -8.123, 15.941], [-13.262, -1.02, 17.883], [-10.762, -1.867, 17.887], [-13.707, 1.79, 17.938], [-15.238, -3.003, 17.872], [-12.753, -3.81, 17.853], [-10.232, -4.577, 17.875], [-17.211, -4.866, 18.016], [-14.832, -5.856, 17.734], [-12.287, -6.536, 17.939], [-11.21, 0.959, 17.963], [-14.286, -8.648, 17.89], [-11.717, -0.483, 20.17], [-9.233, -1.286, 20.17], [-12.214, 2.327, 20.17], [-13.704, -2.49, 20.17], [-11.22, -3.293, 20.17], [-14.2, 0.32, 20.17], [-15.691, -4.497, 20.17], [-13.207, -5.3, 20.17], [-16.187, -1.687, 20.17], [-15.194, -7.307, 20.17], [-12.71, -8.11, 20.17], [-13.207, -0.884, 22.395], [-10.723, -1.687, 22.395], [-13.704, 1.926, 22.395], [-15.194, -2.891, 22.395], [-12.71, -3.694, 22.395], [-10.227, -4.497, 22.395], [-17.181, -4.898, 22.395], [-14.697, -5.701, 22.395], [-12.214, -6.504, 22.395], [-11.22, 1.123, 22.395], [-14.2, -8.511, 22.395]]}, "notes_on_the_results": {"warnings": ["The ceramic's top, from which the height is taken, is at its highest Al, and 0.32 Å above the bare face's. Of the atoms in its outer 1 Å, 3 of 3 Al have risen by 0.32 to 0.35 Å and 1 of 3 Be has sunk by 0.19 Å. The rest have kept their heights within 0.1 Å."]}, "run_times": ["search of a film's placings with PET-MAD (128 atoms): 132 s on 16 vCPUs (AMD EPYC).", "r²SCAN+rVV10 relaxation of a slab, 5 runs (44 to 128 atoms): 32 to 416 s each on 16 vCPUs (AMD EPYC, Intel Xeon).", "r²SCAN+rVV10 levels of a slab (128 atoms): 82 s on 16 vCPUs (AMD EPYC)."]}